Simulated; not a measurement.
{"material": "amorphous SiO₂/largely crystalline HfO₂ with an oxide layer of Sm", "family": "dipole layers between amorphous silica and largely crystalline hafnia", "design": {"dopant": "Sm", "codopant": null, "share": 50}, "added_cations_1e14_per_cm2": {"Sm": 7.26}, "method": "Learned potentials made this structure. NEP89 quenched the two films, and PET-MAD relaxed them, and then, with every mass set to 25 u, melted the middle of the stack at 5000 K, held it at 3200 K for 4.5 ps, cooled it to 1400 K in 9 ps and then to 100 K, and relaxed it. r²SCAN in our DFT code at 500 eV (PAW, Γ point, dipole correction) then relaxed it for up to 12 steps, towards 0.12 eV/Å. Atoms tagged 0 stayed where the potentials put them, and those tagged 2 moved as one body. The undoped stacks' and crystalline oxides' values were calculated beforehand in our DFT code, with the same PAW files. A threshold shift is the vacuum step of a blank, which is the same stack with a layer of HfO₂, less this stack's. The learned potential is poor for open 4f shells, so it melted Y in place of Sm, and only the DFT relaxation tells the two apart. There Sm is trivalent, with its 4f electrons held in the core, so their levels are left out of the gap.", "check_against_measurements": "This method missed its check: for six elements, differences between mean shifts were 0.32 V off, where 0.25 was allowed and predicting no change gives 0.44. That supports a large change's direction, and not its size. The other quantities are unchecked. No measured shift was compared for Sm.", "limits": "There is no silicon channel, gate metal or fixed charge, and the layer was put at the interface by hand. The potentials have no explicit long-range electrostatics. PET-MAD's energies favour large dipoles more than r²SCAN's do, so it probably exaggerates differences between layers. The slab's free faces can set its gap. The melt's height is fixed by an assumed volume for each oxide, which the added thickness mostly repeats.", "note": "This is one small glass. Its step scatters from glass to glass by 0.6 to 1.2 V, depending on the layer, so only the mean of many is a prediction. A state's shares are as our DFT code divides it among the atoms, and another division would give other shares.", "caution": "Some of these results are doubtful; see the notes after them.", "zero_of_the_shifts": "The blank only adds HfO₂ to HfO₂, which should shift nothing, yet its vacuum step lies 0.26 ± 0.05 V from that of the stack with no layer, for an unknown cause. So the zero of these shifts is unsure by about that much, and those from the blank were mostly more negative than the measured ones.", "threshold_shift_of_all_cells_V": {"mean": -0.612, "standard_error": 0.08, "cells": 127, "mean_from_the_stack_with_no_layer": -0.344}, "r2SCAN": {"vacuum_step_hafnia_less_silica_eV": -0.299, "slab_gap_eV": 4.199, "highest_filled_state_shares": {"O": 0.95, "Si": 0.0, "Hf": 0.05, "Sm": 0.0}, "lowest_empty_state_shares": {"O": 0.63, "Si": 0.11, "Hf": 0.1, "Sm": 0.16}, "threshold_shift_V": -0.727, "largest_force_left_eV_per_angstrom": 0.08, "dopants": {"Sm": {"effective_coordination_number": 5.55, "oxygen_bond_angstrom": 2.335, "share_of_its_oxygens_on_Si": 0.37, "share_of_its_oxygens_on_Hf": 0.63}}, "Si_O_Si_bridges": 44, "oxygens_on_one_Si": 8, "O_O_bonds": 0}, "structure_from_the_learned_potentials": {"cell_angstrom": [10.5, 10.5, 29.0], "elements": "O Si O Si O O O O O O Si O Si O O O O Si O Si O O O Si O O Si O O O O Si Si Si O O Si O Si O O O O O O O Si Si Si O Si O Si Si O Si O O O O Si O Si Si O O O O O O Si O O Hf O O O O O O O Hf O O Hf O O Hf Hf Hf Hf O O O O O Hf O O O O O Hf O Hf Hf Hf O Hf O Hf Hf O O O Hf O Hf Hf O O O O Hf O O O O O O Hf O O Hf O O Hf O O Hf Hf O O O Sm O Sm Sm O O O O Sm O O O Sm O Sm Sm Sm O O O", "tags": "10001100010110110101101110011001111100011100111000100111100001000000010011211212221112221112221121211221212112211211211221221222211222112112221111111111111111111111", "positions_angstrom": [[0.82, 3.395, 10.179], [8.499, 0.38, 6.42], [6.005, 5.307, 8.013], [9.253, 5.872, 6.955], [7.026, 2.027, 12.222], [6.837, 3.628, 10.027], [2.183, 1.842, 8.201], [8.112, 10.235, 7.864], [0.698, 2.908, 6.281], [6.278, 9.029, 9.488], [9.8, 2.844, 7.128], [0.5, 6.098, 9.962], [0.964, 1.993, 9.323], [5.594, 0.103, 7.394], [3.215, 2.317, 11.332], [8.817, 0.361, 11.05], [1.512, 9.627, 7.87], [5.753, 9.997, 10.707], [10.091, 1.973, 8.464], [9.712, 7.108, 9.728], [4.291, 4.138, 9.632], [7.318, 10.379, 5.408], [6.226, 0.844, 9.852], [3.751, 3.801, 11.136], [6.619, 9.914, 12.087], [7.854, 5.862, 6.123], [1.434, 7.113, 6.106], [0.302, 9.9, 12.457], [2.862, 8.155, 9.807], [1.994, 0.681, 5.841], [9.397, 4.352, 7.494], [8.67, 5.825, 12.249], [10.231, 10.052, 10.975], [2.422, 8.372, 14.004], [10.3, 5.062, 12.205], [4.93, 7.613, 11.704], [5.011, 2.874, 6.206], [5.503, 6.865, 5.905], [4.252, 7.87, 5.913], [8.62, 6.595, 10.819], [4.16, 9.964, 11.091], [0.876, 0.654, 10.313], [9.069, 6.907, 8.219], [4.816, 9.271, 5.197], [10.096, 8.675, 10.081], [2.421, 8.433, 12.324], [6.66, 3.507, 11.65], [2.5, 8.381, 8.262], [2.096, 2.129, 6.597], [8.59, 2.023, 6.398], [3.615, 8.35, 11.226], [5.71, 4.23, 5.624], [5.738, 3.947, 8.889], [0.922, 4.858, 10.921], [7.798, 4.448, 12.301], [7.785, 0.593, 12.293], [2.475, 4.863, 11.469], [1.685, 7.072, 7.726], [0.053, 6.23, 5.988], [9.991, 10.393, 6.114], [1.025, 9.971, 6.34], [5.139, 3.963, 12.047], [6.66, 10.376, 8.576], [6.28, 5.552, 6.412], [3.852, 8.416, 7.38], [5.303, 1.534, 5.324], [3.381, 3.003, 6.171], [5.571, 2.79, 7.75], [1.128, 8.597, 5.511], [1.122, 7.88, 14.814], [5.718, 0.02, 5.771], [2.946, 6.941, 5.42], [3.918, 8.734, 16.672], [8.503, 8.736, 17.857], [6.584, 9.178, 21.983], [0.951, 1.82, 13.426], [2.32, 6.083, 17.637], [6.581, 3.931, 21.984], [6.605, 9.845, 18.116], [8.334, 3.605, 23.795], [8.334, 8.856, 23.796], [4.832, 5.045, 22.278], [5.682, 9.93, 14.849], [8.411, 0.359, 13.745], [3.268, 1.342, 19.655], [10.082, 9.179, 21.98], [1.34, 1.163, 23.743], [8.332, 10.294, 22.27], [3.958, 0.146, 15.93], [4.517, 8.989, 18.572], [7.51, 5.638, 15.876], [10.086, 1.204, 21.788], [4.834, 1.163, 23.742], [3.08, 3.932, 21.985], [5.23, 7.084, 18.312], [1.394, 4.504, 15.614], [4.834, 10.293, 22.27], [1.482, 0.394, 20.057], [1.331, 3.603, 23.803], [6.832, 5.045, 17.787], [4.766, 5.26, 20.154], [6.583, 6.455, 21.793], [3.082, 7.709, 23.374], [8.292, 5.064, 20.193], [3.082, 2.456, 23.37], [5.721, 3.251, 17.406], [10.083, 2.458, 23.371], [9.605, 2.189, 15.422], [9.158, 3.327, 17.051], [1.328, 8.856, 23.797], [1.333, 5.043, 22.277], [9.853, 6.268, 19.59], [8.477, 10.485, 20.064], [3.085, 1.209, 21.782], [9.328, 4.933, 15.41], [3.004, 6.193, 19.552], [4.829, 3.603, 23.798], [6.572, 6.06, 19.563], [2.212, 3.267, 16.988], [10.086, 3.928, 21.984], [8.326, 1.166, 23.74], [7.978, 7.501, 19.438], [1.339, 6.415, 23.746], [1.332, 10.295, 22.269], [7.243, 3.391, 15.999], [3.087, 6.459, 21.79], [3.081, 9.183, 21.988], [10.082, 6.455, 21.793], [8.335, 6.415, 23.748], [5.36, 2.324, 19.174], [6.715, 0.843, 19.513], [6.581, 1.205, 21.784], [4.834, 8.852, 23.796], [6.584, 7.707, 23.375], [1.209, 5.497, 20.156], [4.125, 4.179, 16.76], [10.083, 7.711, 23.372], [0.333, 2.536, 17.822], [3.071, 8.117, 19.548], [6.581, 2.458, 23.368], [8.335, 5.045, 22.275], [4.833, 6.412, 23.752], [2.594, 10.009, 14.328], [2.691, 3.034, 18.941], [0.38, 6.442, 16.429], [3.576, 0.274, 17.996], [4.066, 6.508, 16.305], [0.021, 0.255, 14.665], [3.741, 7.512, 14.324], [8.127, 6.74, 13.437], [9.801, 5.105, 17.953], [2.541, 1.661, 15.946], [10.158, 1.341, 19.553], [5.384, 1.54, 16.397], [5.885, 6.288, 15.061], [4.911, 10.392, 20.161], [0.128, 3.653, 14.099], [9.084, 10.15, 16.53], [2.291, 0.657, 12.267], [7.318, 0.78, 15.681], [5.934, 7.988, 13.655], [10.287, 7.801, 18.288], [8.013, 2.089, 18.307], [8.259, 7.374, 16.476]]}, "structure_after_r2SCAN": {"cell_angstrom": [10.5, 10.5, 29.0], "elements": "O Si O Si O O O O O O Si O Si O O O O Si O Si O O O Si O O Si O O O O Si Si Si O O Si O Si O O O O O O O Si Si Si O Si O Si Si O Si O O O O Si O Si Si O O O O O O Si O O Hf O O O O O O O Hf O O Hf O O Hf Hf Hf Hf O O O O O Hf O O O O O Hf O Hf Hf Hf O Hf O Hf Hf O O O Hf O Hf Hf O O O O Hf O O O O O O Hf O O Hf O O Hf O O Hf Hf O O O Sm O Sm Sm O O O O Sm O O O Sm O Sm Sm Sm O O O", "tags": "10001100010110110101101110011001111100011100111000100111100001000000010011211212221112221112221121211221212112211211211221221222211222112112221111111111111111111111", "positions_angstrom": [[0.824, 3.376, 10.15], [8.499, 0.38, 6.42], [6.005, 5.307, 8.013], [9.253, 5.872, 6.955], [7.12, 1.962, 12.218], [6.836, 3.558, 10.0], [2.183, 1.842, 8.201], [8.112, 10.235, 7.864], [0.698, 2.908, 6.281], [6.37, 8.982, 9.438], [9.8, 2.844, 7.128], [0.528, 6.066, 9.932], [0.973, 1.974, 9.315], [5.594, 0.103, 7.394], [3.212, 2.285, 11.107], [8.908, 0.344, 11.022], [1.512, 9.627, 7.87], [5.886, 9.897, 10.704], [10.091, 1.973, 8.464], [9.736, 7.082, 9.727], [4.308, 4.217, 9.616], [7.318, 10.379, 5.408], [6.26, 0.794, 9.875], [3.776, 3.762, 11.083], [6.77, 9.841, 12.063], [7.854, 5.862, 6.123], [1.434, 7.113, 6.106], [0.43, 9.797, 12.368], [2.895, 8.144, 9.79], [1.994, 0.681, 5.841], [9.397, 4.352, 7.494], [8.782, 5.711, 12.249], [10.302, 10.009, 10.926], [2.649, 8.31, 13.958], [10.36, 4.972, 12.16], [5.074, 7.5, 11.578], [5.011, 2.874, 6.206], [5.503, 6.865, 5.905], [4.252, 7.87, 5.913], [8.69, 6.588, 10.876], [4.305, 9.851, 11.067], [0.908, 0.614, 10.246], [9.069, 6.907, 8.219], [4.816, 9.271, 5.197], [10.131, 8.647, 10.017], [2.575, 8.339, 12.288], [6.694, 3.421, 11.627], [2.5, 8.381, 8.262], [2.096, 2.129, 6.597], [8.59, 2.023, 6.398], [3.744, 8.242, 11.17], [5.71, 4.23, 5.624], [5.738, 3.947, 8.889], [0.962, 4.825, 10.88], [7.805, 4.418, 12.229], [7.913, 0.543, 12.3], [2.499, 4.81, 11.471], [1.685, 7.072, 7.726], [0.053, 6.23, 5.988], [9.991, 10.393, 6.114], [1.025, 9.971, 6.34], [5.153, 3.822, 12.023], [6.66, 10.376, 8.576], [6.28, 5.552, 6.412], [3.852, 8.416, 7.38], [5.303, 1.534, 5.324], [3.381, 3.003, 6.171], [5.571, 2.79, 7.75], [1.128, 8.597, 5.511], [1.3, 7.978, 14.765], [5.718, 0.02, 5.771], [2.946, 6.941, 5.42], [4.261, 8.551, 16.593], [8.876, 8.594, 17.923], [7.061, 8.934, 21.94], [1.251, 1.671, 13.47], [2.608, 5.868, 17.724], [7.058, 3.688, 21.942], [6.982, 9.684, 18.032], [8.811, 3.362, 23.753], [8.81, 8.613, 23.754], [5.308, 4.802, 22.235], [5.928, 9.856, 14.832], [8.611, 0.267, 13.702], [3.726, 1.108, 19.641], [10.559, 8.936, 21.937], [1.817, 0.919, 23.7], [8.809, 10.05, 22.227], [4.258, 0.041, 15.927], [4.946, 8.755, 18.469], [7.812, 5.539, 15.756], [10.562, 0.961, 21.746], [5.311, 0.919, 23.7], [3.557, 3.689, 21.942], [5.649, 6.84, 18.246], [1.89, 4.479, 15.552], [5.311, 10.049, 22.228], [1.977, 0.042, 20.051], [1.808, 3.359, 23.76], [7.394, 4.826, 17.755], [5.251, 5.007, 20.101], [7.06, 6.212, 21.751], [3.559, 7.465, 23.332], [8.761, 4.864, 20.155], [3.559, 2.212, 23.327], [6.103, 3.103, 17.451], [10.56, 2.215, 23.328], [9.824, 2.1, 15.423], [9.389, 3.298, 17.054], [1.805, 8.612, 23.754], [1.81, 4.8, 22.235], [10.326, 6.102, 19.604], [8.895, 10.288, 19.94], [3.562, 0.966, 21.74], [9.67, 4.818, 15.47], [3.478, 5.987, 19.549], [5.305, 3.36, 23.756], [7.04, 5.859, 19.523], [2.507, 3.169, 17.032], [10.563, 3.684, 21.941], [8.803, 0.922, 23.698], [8.38, 7.333, 19.467], [1.816, 6.172, 23.704], [1.808, 10.052, 22.227], [7.477, 3.344, 15.857], [3.564, 6.215, 21.748], [3.558, 8.94, 21.945], [10.559, 6.211, 21.75], [8.812, 6.171, 23.706], [5.666, 2.099, 19.195], [7.1, 0.648, 19.483], [7.058, 0.962, 21.742], [5.311, 8.609, 23.754], [7.061, 7.463, 23.332], [1.678, 5.284, 20.149], [4.453, 4.004, 16.941], [10.56, 7.468, 23.33], [0.588, 2.485, 17.699], [3.531, 7.906, 19.5], [7.058, 2.214, 23.325], [8.812, 4.801, 22.233], [5.31, 6.169, 23.71], [2.938, 9.917, 14.274], [2.864, 2.688, 18.972], [0.667, 6.402, 16.436], [3.965, 0.048, 17.973], [4.247, 6.259, 16.211], [0.317, 0.044, 14.715], [3.899, 7.346, 14.22], [8.373, 6.538, 13.548], [10.249, 4.974, 17.98], [2.821, 1.557, 15.99], [10.724, 1.078, 19.429], [5.647, 1.464, 16.407], [6.137, 6.15, 15.015], [5.373, 10.124, 20.106], [0.499, 3.574, 14.092], [9.534, 10.02, 16.649], [2.468, 0.519, 12.158], [7.667, 0.728, 15.767], [6.117, 7.915, 13.635], [10.682, 7.696, 18.347], [8.144, 1.945, 18.109], [8.616, 7.22, 16.515]]}, "notes_on_the_results": {"known_limit": "Where our DFT code holds a lanthanide's 4f shell in the core, it uses pslibrary's PAW files with an added f projector. That projector was set by agreement with VASP, so a repeat in VASP isn't wholly independent. "}, "run_times": ["melt and quench of 2 cells with the learned potential PET-MAD, 64 runs (164 atoms): 2,172 to 5,386 s each on 4 vCPUs (AMD EPYC, Intel Xeon).", "r²SCAN relaxation in our DFT code, 128 runs (164 atoms): 154 to 1,190 s each on 16 vCPUs (AMD EPYC, Intel Xeon).", "HSE06 single point in our DFT code, 4 runs (164 atoms): 457 to 624 s each on 16 vCPUs (AMD EPYC)."]}